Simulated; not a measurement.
{"formula": "ZnIn2S4", "space_group": "P-3m1", "property": "Seebeck coefficient against doping and temperature", "of": {"carriers": "holes"}, "method": {"name": "Boltzmann equation at a constant relaxation time, on r²SCAN's bands with spin–orbit coupling and without rVV10", "program": "The DFT code and BoltzTraP2 26.3.1", "known_error": "In our tests on 18 doped crystals with gaps under 1 eV in r²SCAN, it missed 76 measured coefficients by 24 μV/K in the median, and nine in ten by under 100. Our checks add no k-points between the lines that a note describes, so a value can occasionally be off by several times what they show, above all where many bands cross near an edge, as in a supercell."}, "notes": ["The undoped values hang on the gap, and the coefficient above all on the assumption that electrons and holes have the same relaxation time. At 300 K they hold only for a perfect crystal, since a real one's defects can outnumber so few carriers.", "Each mass is that of one parabolic band with as many holes and the same conductivity or Seebeck coefficient. Those are of the holes alone, and count the undoped crystal's own among them.", "While one sign of carrier conducts, the coefficient depends on how the relaxation time changes with energy, and not on its length. The second set of values has scattering in proportion to the density of states, which in doped crystals missed measurements by more, nearly always falling short, and sometimes had the wrong sign.", "The highest power factor is sought among the dopings of 10¹⁷ to 10²¹ per cm³ that give the coefficient the carriers' own sign, and leave the Fermi level within 0.5 eV of the gap.", "Doping only moves the Fermi level in the static crystal's bands, which is crude at 10²¹ per cm³. Phonon drag and polarons are left out, and whether the crystal can be so doped or so heated isn't calculated."], "caution": "Some of these results are doubtful; see the notes after them.", "structure": {"cell": {"a": 3.883, "c": 24.776}, "sites": [["Zn", "2d", "1/3", "2/3", 0.0421], ["In", "2c", 0, 0, 0.2316], ["In", "2d", "1/3", "2/3", 0.6068], ["S", "2d", "1/3", "2/3", 0.1835], ["S", "2d", "1/3", "2/3", 0.4388], ["S", "2d", "1/3", "2/3", 0.703], ["S", "2d", "1/3", "2/3", 0.9384]], "relaxed_in": "r²SCAN+rVV10", "starting_structure": "a calculated one from the Materials Project"}, "values": {"net_doping_per_cm3": [1e+18, 1e+19, 1e+20, 1e+21], "seebeck_coefficient_microvolt_per_K": {"300 K": [682, 484, 284, 80], "600 K": [-97, 498, 332, 135], "900 K": [-214, -3, 345, 162]}, "seebeck_coefficient_with_scattering_by_density_of_states_microvolt_per_K": {"300 K": [710, 514, 315, 107], "600 K": [-464, -83, 349, 156], "900 K": [-286, -335, 60, 173]}, "seebeck_coefficient_by_axis_microvolt_per_K": {"a": {"300 K": [683, 484, 284, 80], "600 K": [-59, 503, 333, 136], "900 K": [-213, 15, 347, 163]}, "c": {"300 K": [657, 459, 259, 53], "600 K": [-395, 284, 292, 86], "900 K": [-230, -240, 209, 90]}}, "conductivity_over_relaxation_time_1e18_per_ohm_m_s": {"300 K": [0.0089, 0.089, 0.88, 7.8], "600 K": [0.029, 0.086, 0.83, 8.1], "900 K": [0.35, 0.24, 0.85, 8.5]}, "conductivity_over_relaxation_time_by_axis_1e18_per_ohm_m_s": {"a": {"300 K": [0.013, 0.13, 1.3, 11], "600 K": [0.039, 0.13, 1.2, 12], "900 K": [0.47, 0.33, 1.3, 13]}, "c": {"300 K": [0.00068, 0.0068, 0.066, 0.45], "600 K": [0.0099, 0.0062, 0.049, 0.39], "900 K": [0.1, 0.051, 0.046, 0.32]}}, "undoped_seebeck_coefficient_microvolt_per_K": {"300 K": -715, "600 K": -348, "900 K": -226}, "undoped_seebeck_coefficient_with_scattering_by_density_of_states_microvolt_per_K": {"300 K": -824, "600 K": -404, "900 K": -278}, "undoped_seebeck_coefficient_by_axis_microvolt_per_K": {"a": {"300 K": -681, "600 K": -342, "900 K": -226}, "c": {"300 K": -834, "600 K": -379, "900 K": -224}}, "undoped_conductivity_over_relaxation_time_1e18_per_ohm_m_s": {"300 K": 0.00014, "600 K": 0.048, "900 K": 0.38}, "undoped_conductivity_over_relaxation_time_by_axis_1e18_per_ohm_m_s": {"a": {"300 K": 0.00016, "600 K": 0.062, "900 K": 0.51}, "c": {"300 K": 9.5e-05, "600 K": 0.022, "900 K": 0.11}}, "undoped_carriers_of_each_sign_per_cm3": {"300 K": 1300000000000000.0, "600 K": 5.2e+17, "900 K": 4.6e+18}, "fermi_level_below_the_valence_band_top_eV": {"300 K": [-0.16, -0.1, -0.04, 0.06], "600 K": [-0.34, -0.23, -0.11, 0.05], "900 K": [-0.42, -0.35, -0.18, 0.04]}, "conductivity_mass_in_electron_masses": {"300 K": [3.2, 3.2, 3.2, 3.6], "600 K": [3.4, 3.4, 3.4, 3.5], "900 K": [3.4, 3.4, 3.4, 3.3]}, "seebeck_mass_in_electron_masses": {"300 K": [4.3, 4.3, 4.1, 2.8], "600 K": [3.1, 3.1, 3.1, 2.6], "900 K": [2.6, null, 2.6, 2.3]}, "highest_power_factor_over_relaxation_time_1e10_W_per_m_K2_s": {"300 K": 8.9, "600 K": 15, "900 K": 22}, "doping_at_that_power_factor_per_cm3": {"300 K": 3e+20, "600 K": 6e+20, "900 K": 9e+20}, "seebeck_coefficient_at_that_power_factor_microvolt_per_K": {"300 K": 188, "600 K": 173, "900 K": 172}, "gap_of_these_bands_eV": 0.53}, "ground_state": {"method": "r²SCAN+rVV10", "program": "dft", "energy_above_hull_meV_per_atom": 83, "magnetic_order": "none"}, "notes_on_the_results": {"notes": ["The undoped crystal's own electrons and holes change the coefficient by 10 μV/K or more up to 10¹⁹ per cm³ at 600 K and up to 10²⁰ at 900 K, and the second set's often at heavier doping and lower temperature too. Those values, of which some even have their sign reversed, hang on the gap, and on giving electrons and holes the same relaxation time. r²SCAN usually makes a gap too narrow. HSE06 gives these bands a gap of 1.00 eV.", "The bands have a gap of 0.53 eV, against a gap of 0.53 eV without spin–orbit coupling.", "The sums count the calculated bands' states within 1.2 eV of the band edges, with BoltzTraP2's limit on the Fermi function's argument (fd._FD_XMAX) set to 60. For the second set, our script finds the mean squared velocity at each energy in bins of 0.005 meV, on up to eight randomly shifted k-meshes.", "BoltzTraP2 interpolated the bands from 482 k-points that symmetry leaves distinct, and misses further points near the edges by about 1 meV. The crystal's lattice planes lie up to 24.8 Å apart, so each k-point near a band edge was put on a line of 16 across the zone, at right angles to those planes. As a check, the sums were repeated with lines of half as many, and with a Fourier series that is smoother from one line to the next, each time with other random shifts. That changes the given tables of Seebeck coefficients and conductivities by 4% or less, with a coefficient's size taken as at least 86 μV/K and at most 500. A Seebeck mass is also null where the coefficient is under 10 μV/K in size.", "The values without an axis are for grains of all orientations side by side. It can conduct under 5% as well along c as it does at best, so the coefficient there is of little use, and a few carriers of the other sign can set it.", "The remaining notes are on the crystal's structure and ground state.", "The crystal's relaxation moved far from the starting structure.", "The crystal lies 83 meV per atom above another structure of this formula, one from the Materials Project in space group Fd-3m.", "At its size, the gap in r²SCAN+rVV10 is typically 20 to 40% too narrow, by our tests, and can be under half the real one."]}, "run_times": {"this_property": ["r²SCAN single point, 2 runs (14 atoms): 8 s (36 k-points) and 12 s (144 k-points) on 4 vCPUs (AMD EPYC).", "r²SCAN single point with band energies (14 atoms, 144 k-points, bands at 72 k-points): 9 s on 16 vCPUs (AMD EPYC).", "r²SCAN single point with band energies (14 atoms, 144 k-points, bands at 18 k-points): 15 s on 4 vCPUs (AMD EPYC).", "r²SCAN+SOC single point with band energies, 3 runs (14 atoms, 144 k-points): from 18 s (bands at 19 k-points) to 31 s (bands at 53 k-points) on 16 vCPUs (AMD EPYC), summing to 67 s.", "r²SCAN+SOC single point with band energies, 2 runs (14 atoms, 144 k-points, bands at 211 k-points): 66 to 86 s each on 16 vCPUs (Intel Xeon).", "BoltzTraP2, band interpolation and Boltzmann transport, 3 runs (14 atoms, 11 bands): from 12 s (246 irreducible k-points) to 61 s (482 irreducible k-points) on 4 vCPUs (AMD EPYC), summing to 2.1 min.", "Together these used 72 vCPU-minutes."]}}